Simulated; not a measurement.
{"formula": "SrZnPBr", "space_group": "R-3m", "property": "relaxed structure and formation energy", "method": {"name": "r²SCAN+rVV10", "program": "dft", "known_error": "On layered crystals in our tests, it missed measured formation enthalpies by 0.08 eV per atom and volumes by 1.9% on average. Its competing phases and elements may have used any of our builds. Put on one zero, their energies agreed within 0.13 meV per atom in nine of ten, but about one magnetic run in fifty ended in another state."}, "notes": ["A learned potential took the relaxation's first steps, and DFT finished it. No distortion of lower symmetry was looked for, except any that an order of spins or orbitals brings, so the crystal may be unstable against one.", "The hull is built from a list of measured and predicted phases of these elements, in the same method. Most of those were relaxed by a learned potential and then loosely by DFT, which in a few left the potential's cell as it was.", "Our list of phases has no other structure of this formula, so none was compared.", "The gap in r²SCAN+rVV10 is typically 20 to 30% too narrow, by our tests."], "structure": {"cell": {"a": 4.161, "c": 40.978}, "sites": [["Sr", "6c", 0, 0, 0.0855], ["Zn", "6c", 0, 0, 0.3112], ["P", "6c", 0, 0, 0.3718], ["Br", "6c", 0, 0, 0.2047]], "relaxed_in": "r²SCAN+rVV10", "before_relaxation": {"source": "a calculated one from the Alexandria database", "space_group": "R-3m", "cell": {"a": 4.219, "c": 43.215}, "sites": [["Sr", "6c", 0, 0, 0.0816], ["Zn", "6c", 0, 0, 0.3122], ["P", "6c", 0, 0, 0.3702], ["Br", "6c", 0, 0, 0.2108]]}}, "values": {"formation_energy_eV_per_atom": -1.373, "energy_above_hull_meV_per_atom": 59, "cohesive_energy_eV_per_atom": 3.54, "band_gap_eV": 1.28, "gap_is_direct": true, "least_direct_gap_eV": 1.28, "density_g_per_cm3": 4.28, "volume_Å3_per_atom": 25.6, "magnetic_order": "none", "dimensions_of_bonding": 2, "is_polar": false, "nearest_neighbours_Å": {"Zn–P": 2.48, "Sr–Br": 2.98}, "neighbours": {"Sr": "3 Br at 2.98 Å and 3 P at 3.08 Å [SrBr₃P₃ octahedron, angles 85 to 93°]", "Zn": "4 P (1 at 2.48 and 3 at 2.49 Å) and 3 Zn at 3.01 Å [ZnP₄ tetrahedron, angles 106 to 113°]", "P": "4 Zn (1 at 2.48 and 3 at 2.49 Å) and 3 Sr at 3.08 Å", "Br": "3 Sr at 2.98 Å"}, "shortest_distances_of_other_pairs_Å": {"Sr–Zn": 3.54}, "lowest_mixture_of_other_formulas": [{"formula": "SrZn2P2", "space_group": "P-3m1", "share_of_atoms": 0.625, "formation_energy_eV_per_atom": -0.837, "structure_is_from": "the Materials Project"}, {"formula": "SrBr2", "space_group": "P4/n", "share_of_atoms": 0.375, "formation_energy_eV_per_atom": -2.424, "structure_is_from": "the Materials Project"}], "energy_above_that_mixture_meV_per_atom": 59}, "notes_on_the_results": {"notes": ["Through its 3 P and 3 Br, Sr shares edges with 6 Sr and 3 Zn, and corners with 6 Zn. Through its 4 P, Zn shares edges with 3 Sr and 3 Zn, and corners with 6 Sr and 6 Zn (Zn–P–Zn 113°).", "The strongest bonds, judged by their lengths, form layers, and the shortest contact between those is Br–Br at 3.94 Å.", "The formation energy is relative to fcc Sr (ferromagnetic in r²SCAN+rVV10, unlike the real metal; the moments lower that metal by about 8 meV per Sr atom), hcp Zn, black P (measured enthalpies usually start from red P or else from white P, which lies higher) and solid Br₂.", "No moments survive from a start with parallel spins.", "The band gap is direct, at Γ. The conduction bands are as low at the zone-boundary point k = (0, 0, 1.5), to within 0.01 eV. Here k is in the reciprocal axes of the conventional cell."]}, "run_times": {"relaxation_and_ground_state": ["The learned potential PET-MAD, first guess at the structure, which DFT may not use (8 atoms): 8 s on 4 vCPUs (AMD EPYC).", "r²SCAN+rVV10 single point (8 atoms, 49 k-points, spin-polarised): 12 s on 4 vCPUs (Intel Xeon).", "r²SCAN+rVV10 relaxation (8 atoms, 49 k-points, 7 steps): 17 s on 4 vCPUs (Intel Xeon).", "r²SCAN+rVV10 relaxation (8 atoms, 196 k-points, 3 steps): 4 s on 16 vCPUs (AMD EPYC).", "r²SCAN+rVV10 single point with band energies, 2 runs (8 atoms, 64 k-points): 7 s (bands at 8 k-points) and 14 s (bands at 41 k-points) on 4 vCPUs (Intel Xeon).", "Together these used 4.9 vCPU-minutes."]}}